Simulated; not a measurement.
{"formula": "K2Ca2NpO6", "space_group": "C2/m", "property": "magnetic ground state among collinear orders", "method": {"name": "r²SCAN+U (U = 1 eV on Np)", "program": "dft", "known_error": "Our tests don't give its error for the magnetic order of a compound of Np or Pu, and it can choose the wrong order, or give one to a crystal that really has none."}, "notes": ["The moments are spins alone, and a site's is that within a sphere whose radius is about 0.4 of its atom's shortest bond.", "A label such as O1 counts that element's sites, in the structure's order.", "The values with spin–orbit coupling rest on a further run, with no atom moved and the spins started along c. All the others leave it out. A small change in an actinide's spin doesn't show that the coupling matters little.", "The moments on neptunium are the spins alone, without the orbital moment, which opposes the spin and is usually as large or larger. The real moments on neptunium, and their order, may be quite different, or they may vanish.", "With spin–orbit coupling a gap in r²SCAN+U is usually too narrow, so it needn't be nearer the real one than the gap without."], "caution": "Some of these results are doubtful; see the notes after them.", "structure": {"cell": {"a": 5.996, "b": 10.153, "c": 6.561, "beta": 108.52}, "sites": [["K", "4g", 0, 0.1748, 0], ["Ca", "4h", 0, 0.3362, 0.5], ["Np", "2c", 0, 0, 0.5], ["O", "4i", 0.2282, 0, 0.3212], ["O", "8j", 0.2063, 0.1525, 0.6774]], "relaxed_in": "r²SCAN+U (U = 1 eV on Np)", "starting_structure": "a calculated one from the Alexandria database"}, "values": {"magnetic_order": "ferromagnetic", "kind_of_order_is_decided_in_this_method": false, "net_moment_μB_per_formula_unit": 1.0, "magnetisation_T": 0.062, "site_moments_μB": {"Np": 1.06, "O1": -0.05, "O2": -0.05}, "with_spin_orbit": {"sizes_of_spin_moments_μB": {"Np": 0.98}, "net_spin_moment_μB_per_formula_unit": 0.95}, "without_it_on_the_same_k_points": {"sizes_of_spin_moments_μB": {"Np": 1.06}, "net_spin_moment_μB_per_formula_unit": 1.0}, "list_of_orders": [{"order": "parallel spins", "energy_meV_per_magnetic_atom": 0}, {"order": "spins opposed in none of the Np–Np pairs at 5.90 Å and all at 6.56 Å", "energy_meV_per_magnetic_atom": 0.0}, {"order": "spins opposed in half of the Np–Np pairs at 5.90 Å and none at 6.56 Å", "energy_meV_per_magnetic_atom": 0.3}, {"order": "spins opposed in half of the Np–Np pairs at 5.90 Å and all at 6.56 Å", "energy_meV_per_magnetic_atom": 0.3}, {"order": "spins opposed in all of the Np–Np pairs at 5.90 Å and all at 6.56 Å", "energy_meV_per_magnetic_atom": 0.3}]}, "ground_state": {"method": "r²SCAN+U", "program": "dft", "energy_above_hull_meV_per_atom": 22}, "notes_on_the_results": {"notes": ["By their coarse meshes of k-points, the list's energies can be several meV off.", "The lowest orders that were compared lie within 1 meV per magnetic atom of each other, so in this method the crystal would order only below about 10 K, if at all, unless other pairs of spins couple more strongly.", "The magnetic order is undecided, since the lowest states are too close to rank with confidence. One of them has opposed spins and no net moment, and the values are for another.", "This is the lowest state found from seven collinear starts. The list's distances and energies, per Np, are from rougher runs with fewer k-points, on the structure relaxed from parallel spins. With the full k-points, and relaxed only where that promised a gain, the best other state lies within 0.1 meV per Np of it. The list leaves out further states, from +0.3 up.", "The electrons with a U may settle in several states, and this is the lowest that a search found in this cell."]}}